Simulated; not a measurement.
{"formula": "GdV0.125Al0.875O3", "space_group": "Pnma", "property": "random alloy", "of": {"alloy": "GdV1-xAlxO3", "x": 0.875}, "method": {"name": "r²SCAN+U (U = 1 eV on V) on a special quasirandom cell of 80 atoms, at 0 K and without the entropy of mixing; the gap is HSE06's without spin–orbit coupling, from that cell's highest filled level to its lowest empty one", "program": "The DFT code, and icet 4.0 for the arrangement", "known_error": "In our tests on seven magnetic oxides of Ti or V, HSE06's gap was 0.9 to 2.2 eV wider than the measured one."}, "notes": ["The gap is that of one small arrangement, whose outermost levels may lie on a few atoms, so it can differ in a larger cell.", "In our tests two codes' mixing energies differed by up to 1.3 meV per atom, which here would be 0.06 eV in the interaction parameter.", "r²SCAN+U can choose the wrong magnetic order for an end member, or give one to a crystal that really has none.", "The cell holds only 2 V atoms, so it is a rough stand-in for a random alloy.", "The distances are means over each shared site's 6 nearest atoms."], "structure": {"cell": {"a": 5.352, "b": 7.479, "c": 5.26}, "sites": [["Gd", "4c", 0.0448, 0.25, 0.4899], [{"V": 0.125, "Al": 0.875}, "4a", 0, 0, 0], ["O", "4c", 0.4824, 0.25, 0.5783], ["O", "8d", 0.2111, 0.5415, 0.712]], "relaxed_in": "r²SCAN+U", "starting_structure": "one between the relaxed GdVO3 and GdAlO3, both begun in the structure of GdVO3, which is a calculated one from the Materials Project"}, "values": {"band_gap_eV": 3.12, "mixing_energy_meV_per_atom": 6.0, "interaction_parameter_eV_per_shared_site": 0.275, "formation_energy_eV_per_atom": -3.607, "net_spin_moment_μB_per_atom": 1.35, "mean_sizes_of_spin_moments_in_atomic_spheres_μB": {"Gd": 6.86, "V": 1.46}, "density_g_per_cm3": 7.42, "volume_Å3_per_atom": 10.53, "volume_above_vegards_law_percent": 0.2, "mean_nearest_neighbour_distances_Å": {"V–O": 1.99, "Al–O": 1.91}}, "ground_state": {"method": "r²SCAN+U", "program": "dft", "energy_above_hull_meV_per_atom": 6}, "notes_on_the_results": {"notes": ["The cell's spins were started in the ferrimagnetic order that was found for GdVO3, with its ions' orbitals filled as in the end members. Another cell, which was started in GdAlO3's order, gave a mixing energy of 6.2 meV per atom, at x = 0.875. No other start was tried, so a lower state may exist, and a real alloy's spins may be disordered. The mixing energy is taken from each end member's own lowest state, which for GdAlO3 is antiferromagnetic.", "Of its spins, 2 of the 2 on V ended against the net moment, and none had turned over.", "The structure is the supercell's average, in GdVO3's symmetry, and the atoms lie up to 0.11 Å from its sites. A learned potential took the relaxation's first steps, and DFT finished it.", "The formation energy is relative to ferromagnetic hcp Gd, fcc Al, V's fitted energy and O₂'s fitted energy."]}, "run_times": {"this_property": ["r²SCAN+U single point, 12 runs (20 atoms, spin-polarised): from 8 s (24 k-points, light settings) to 2.1 min (180 k-points) on 4 vCPUs, summing to 13 min.", "r²SCAN+U single point, 33 runs (spin-polarised, light settings): from 15 s to 1.8 min (both of those: 20 atoms, 90 k-points) on 16 vCPUs, summing to 22 min.", "r²SCAN+U search for the lowest filling of the orbitals, 2 runs (20 atoms, 18 k-points, spin-polarised, light settings): 48 s to 13 min each on 4 vCPUs (Intel Xeon).", "r²SCAN+U relaxation, 2 runs (20 atoms, spin-polarised): 80 s (36 k-points, 9 steps) and 5.1 min (180 k-points, 5 steps) on 4 vCPUs (Intel Xeon).", "r²SCAN+U relaxation (20 atoms, 90 k-points, spin-polarised, 4 steps): 23 s on 16 vCPUs (AMD EPYC).", "r²SCAN+U single point with band energies (20 atoms, 180 k-points, bands at 117 k-points, spin-polarised): 4 s on one H100 GPU.", "r²SCAN+U single point with band energies (20 atoms, 180 k-points, bands at 42 k-points, spin-polarised): 88 s on 4 vCPUs (Intel Xeon Platinum 8488C).", "The learned potential PET-OMat, first guess at the structure, which DFT may not use (20 atoms): 10 s on 4 vCPUs (AMD EPYC).", "r²SCAN single point, 10 runs (20 atoms, spin-polarised): from 17 s to 31 s (both of those: 54 k-points, light settings) on 4 vCPUs (Intel Xeon), summing to 3.8 min.", "r²SCAN single point, 11 runs (spin-polarised): from 7 s (40 atoms, 32 k-points, light settings) to 40 s (20 atoms, 200 k-points) on 16 vCPUs, summing to 3.0 min.", "r²SCAN relaxation, 2 runs (20 atoms, spin-polarised): 13 s (36 k-points, 6 steps) and 19 s (54 k-points, 5 steps) on 16 vCPUs (Intel Xeon).", "r²SCAN single point with band energies, 3 runs (20 atoms, 200 k-points, spin-polarised): from 26 s (bands at 22 k-points) to 41 s (bands at 81 k-points) on 16 vCPUs (Intel Xeon), summing to 1.8 min.", "The learned potential PET-OMat, relaxations of the shaken end members, with the choice of their supercell (80 atoms): 22 s on 4 vCPUs (AMD EPYC).", "icet and the learned potential PET-OMat, search for a special quasirandom structure, and its relaxation to start DFT from (80 atoms): 26 s on 4 vCPUs (AMD EPYC).", "r²SCAN+U relaxation, unconverged (80 atoms, 3×3×3 k-mesh, spin-polarised, 6 steps): 17 min on 16 vCPUs (AMD EPYC).", "r²SCAN+U relaxation, 4 runs (80 atoms, spin-polarised): from 12 min (3×3×3 k-mesh, 7 steps) to 30 min (48 k-points, 8 steps) on 16 vCPUs (Intel Xeon), summing to 90 min.", "r²SCAN+U single point, 2 runs (80 atoms, 48 k-points, spin-polarised): 7.0 to 22 min each on 16 vCPUs (Intel Xeon).", "r²SCAN+U single point with band energies, 2 runs (80 atoms, 48 k-points, spin-polarised): 5.6 min (bands at 15 k-points) and 18 min (bands at 38 k-points) on 16 vCPUs.", "HSE06 single point with band energies (80 atoms, 8 k-points, bands at 1 k-point, spin-polarised): 5.5 min on 32 vCPUs (Intel Xeon).", "Together these used 55 vCPU-hours and 4 s of an H100.", "Its runs, timed or not, include those on its pure end members."]}}